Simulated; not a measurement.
{"formula": "ZrFe4B4", "space_group": "P4_2/nmc", "property": "a calculation that gave no result", "of": {"calculation": "magnetocrystalline anisotropy", "settings": {"functional": "r2SCAN", "self-consistent": false}}, "method": {"name": "magnetocrystalline anisotropy, for the crystal as relaxed in r²SCAN", "program": "dft"}, "notes": ["The remaining notes are on the crystal's structure and ground state.", "r²SCAN puts the magnetic metals Cr, Fe and Co too low in energy beside many of their compounds, so one that has been made can seem unstable, most of all where that element is among its competing phases."], "caution": "The crystal's structure or ground state is in some doubt; see the notes after the results.", "structure": {"origin_choice": 2, "cell": {"a": 4.964, "c": 6.815}, "sites": [["Zr", "2a", 0.75, 0.25, 0.75], ["Fe", "8g", 0.25, 0.5064, 0.6146], ["B", "8g", 0.25, 0.0743, 0.9077]], "relaxed_in": "r²SCAN", "starting_structure": "a calculated one from the Alexandria database"}, "ground_state": {"method": "r²SCAN", "program": "dft", "energy_above_hull_meV_per_atom": 210, "magnetic_order": "antiferromagnetic"}, "notes_on_the_results": {"notes": ["The anisotropy is not settled, since the spins' response to spin–orbit coupling comes out unstable. An unstable response may be the method's fault, or the calculated collinear order may be no minimum.", "The remaining notes are on the crystal's structure and ground state.", "DFT often gives a metal weak moments that the real one lacks, so this one's may not be real.", "In its magnetic order, a distortion shifts atoms by up to 0.01 Å, which is averaged out in the structure that is given."]}, "run_times": {"this_calculation": ["r²SCAN single point with force-theorem magnetic anisotropy, stopped by an error, 3 runs (18 atoms, 216 k-points, spin-polarised): 57 s to 3.2 min each on 16 vCPUs, summing to 5.5 min."]}}